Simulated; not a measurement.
{"formula": "Na3Ac2BiS6", "space_group": "C2/m", "property": "relaxed structure and formation energy", "method": {"name": "r²SCAN+rVV10", "program": "dft", "known_error": "On compounds with a large volume per atom in our tests, it missed measured formation enthalpies by 0.06 eV per atom and volumes by 1.7% on average."}, "notes": ["A learned potential took the relaxation's first steps, and DFT finished it. No distortion of lower symmetry was looked for, except any that an order of spins or orbitals brings, so the crystal may be unstable against one.", "The values with spin–orbit coupling rest on a further run, with no atom moved. All the others leave it out. In our tests on four compounds of Pb, formation energies lay 0.12 eV per atom below measured enthalpies on average without the coupling, and 0.03 below with it.", "The hull is built from a list of measured and predicted phases of these elements, in the same method. Most of those were relaxed by a learned potential and then loosely by DFT, which in a few left the potential's cell as it was.", "Without spin–orbit coupling, which lowers free atoms of Tl, Pb, Bi and Po, the cohesive energy is too high.", "A label such as Na1 counts that element's sites, in the structure's order.", "The formation energy is relative to bcc Na, rhombohedral Bi, fcc Ac and orthorhombic S₈.", "Our list of phases has no other structure of this formula, so none was compared.", "Actinium has no stable isotope, so this crystal is radioactive.", "Without spin–orbit coupling, the gap in r²SCAN+rVV10 of a compound of Pb, Bi or Po can be far wider than the real one, as it is in PbTe and Bi₂Te₃.", "With spin–orbit coupling a gap in r²SCAN+rVV10 is usually too narrow, so it needn't be nearer the real one than the gap without."], "structure": {"cell": {"a": 7.339, "b": 12.72, "c": 7.061, "beta": 110.12}, "sites": [["Na", "2a", 0, 0, 0], ["Na", "4g", 0, 0.3401, 0], ["Bi", "2d", 0, 0.5, 0.5], ["Ac", "4h", 0, 0.1673, 0.5], ["S", "4i", 0.2588, 0, 0.741], ["S", "8j", 0.2418, 0.3398, 0.7457]], "relaxed_in": "r²SCAN+rVV10", "before_relaxation": {"source": "a calculated one from the Alexandria database", "space_group": "C2/m", "cell": {"a": 7.385, "b": 12.804, "c": 7.186, "beta": 109.83}, "sites": [["Na", "2a", 0, 0, 0], ["Na", "4g", 0, 0.3419, 0], ["Bi", "2d", 0, 0.5, 0.5], ["Ac", "4h", 0, 0.1674, 0.5], ["S", "4i", 0.256, 0, 0.7363], ["S", "8j", 0.2403, 0.3395, 0.7405]]}}, "values": {"formation_energy_eV_per_atom": -1.7, "energy_above_hull_meV_per_atom": 5, "cohesive_energy_eV_per_atom": 4.37, "band_gap_eV": 3.17, "gap_is_direct": false, "least_direct_gap_eV": 3.43, "density_g_per_cm3": 4.96, "volume_Å3_per_atom": 25.79, "magnetic_order": "none", "formation_energy_with_spin_orbit_eV_per_atom": -1.668, "band_gap_with_spin_orbit_eV": 2.5, "least_direct_gap_with_spin_orbit_eV": 2.6, "dimensions_of_bonding": 3, "is_polar": false, "nearest_neighbours_Å": {"Bi–S": 2.85, "Na–S": 2.9, "Ac–S": 2.97}, "neighbours": {"Na1": "6 S (4 at 2.94 and 2 at 3.06 Å) [NaS₆ octahedron]", "Na2": "6 S (2 at 2.90, 2 at 2.93 and 2 at 3.12 Å) [NaS₆ octahedron, angles 85 to 92°]", "Bi": "6 S (2 at 2.85 and 4 at 2.86 Å) [BiS₆ octahedron]", "Ac": "6 S (2 at 2.97 and 4 at 2.98 Å) [AcS₆ octahedron, angles 84 to 93°]", "S1": "1 Bi at 2.85 Å, 3 Na (2 at 2.90 and 1 at 3.06 Å) and 2 Ac at 2.97 Å", "S2": "1 Bi at 2.86 Å, 3 Na (1 at 2.93, 1 at 2.94 and 1 at 3.12 Å) and 2 Ac at 2.98 Å"}, "lowest_mixture_of_other_formulas": [{"formula": "NaAcS2", "space_group": "I4_1/amd", "share_of_atoms": 0.667, "formation_energy_eV_per_atom": -2.11, "structure_is_by_analogy": true}, {"formula": "NaBiS2", "space_group": "R-3m", "share_of_atoms": 0.333, "formation_energy_eV_per_atom": -0.894, "structure_is_from": "the Materials Project"}], "energy_above_that_mixture_meV_per_atom": 5}, "notes_on_the_results": {"notes": ["Through its 6 S, each Na shares edges with 6 Na, 2 Bi and 4 Ac, and corners with 2 Bi and 4 Ac. Through its 6 S, Bi shares edges with 6 Na and 6 Ac, and corners with 6 Na. Through its 6 S, Ac shares edges with 6 Na, 3 Bi and 3 Ac, and corners with 6 Na.", "No moments survive from a start with parallel spins.", "The band gap is indirect, from a point near k = (0.25, 0, 0.3) to a point near k = (0.48, 0.54, −0.48). The least direct gap lies at a point near k = (0, 0.84, 0). Here k is in the reciprocal axes of the conventional cell."]}, "run_times": {"relaxation_and_ground_state": ["The learned potential PET-MAD, first guess at the structure, which DFT may not use (12 atoms): 13 s on 4 vCPUs (AMD EPYC).", "r²SCAN+rVV10 single point, 2 runs (12 atoms): 33 s (3×3×3 k-mesh) and 91 s (36 k-points, spin-polarised) on 4 vCPUs (Intel Xeon).", "r²SCAN+rVV10 single point (12 atoms, 135 k-points): 16 s on 16 vCPUs (Intel Xeon).", "r²SCAN+rVV10 relaxation (12 atoms, 36 k-points, 6 steps): 62 s on 16 vCPUs (Intel Xeon).", "r²SCAN+rVV10 single point with band energies, 3 runs (12 atoms, 36 k-points): from 9 s (bands at 75 k-points) to 23 s (bands at 53 k-points) on 16 vCPUs, summing to 53 s.", "r²SCAN+rVV10+SOC single point with band energies, 2 runs (12 atoms, 3×3×3 k-mesh): 32 s (bands at 13 k-points) and 7.5 min (with a search for the band edges over many further k-points) on 16 vCPUs.", "Together these used 2.9 vCPU-hours."]}}